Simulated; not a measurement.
{"formula": "Na2ZrBr6", "space_group": "R-3", "property": "relaxed structure and formation energy", "method": {"name": "r²SCAN+rVV10", "program": "dft", "known_error": "On layered crystals in our tests, it missed measured formation enthalpies by 0.08 eV per atom and volumes by 1.9% on average. Its competing phases and elements may have used any of our builds. Put on one zero, their energies agreed within 0.13 meV per atom in nine of ten, but about one magnetic run in fifty ended in another state."}, "notes": ["A learned potential took the relaxation's first steps, and DFT finished it. No distortion of lower symmetry was looked for, except any that an order of spins or orbitals brings, so the crystal may be unstable against one.", "The hull is built from a list of measured and predicted phases of these elements, in the same method. Most of those were relaxed by a learned potential and then loosely by DFT, which in a few left the potential's cell as it was.", "In our tests the cohesive energies of 22 transition metals missed by 0.4 eV per atom on average, and a compound carries its elements' errors in proportion.", "The formation energy is relative to bcc Na, ω-Zr (lower in r²SCAN+rVV10 than its usual form) and solid Br₂.", "The gap of a halide in r²SCAN+rVV10 is typically 25 to 35% too narrow, by our tests."], "values": {"formation_energy_eV_per_atom": -1.693, "energy_above_hull_meV_per_atom": 0, "cohesive_energy_eV_per_atom": 3.6, "band_gap_eV": 3.11, "gap_is_direct": false, "least_direct_gap_eV": 3.15, "density_g_per_cm3": 3.81, "volume_Å3_per_atom": 29.87, "magnetic_order": "none", "dimensions_of_bonding": 2, "is_polar": false, "nearest_neighbours_Å": {"Zr–Br": 2.64, "Na–Br": 2.92}, "neighbours": {"Na": "6 Br (3 at 2.92 and 3 at 2.94 Å) [NaBr₆ octahedron, angles 80 to 99°]", "Zr": "6 Br at 2.64 Å [ZrBr₆ octahedron]", "Br": "1 Zr at 2.64 Å and 2 Na at 2.92 and 2.94 Å"}, "lowest_mixture_of_other_formulas": [{"formula": "ZrBr4", "space_group": "P2/c", "share_of_atoms": 0.556, "formation_energy_eV_per_atom": -1.582, "structure_is_by_analogy": true}, {"formula": "NaBr", "space_group": "Fm-3m", "share_of_atoms": 0.444, "formation_energy_eV_per_atom": -1.8, "structure_is_from": "the Materials Project"}], "energy_above_that_mixture_meV_per_atom": -14}, "structure": {"cell": {"a": 7.1, "c": 18.47}, "sites": [["Na", "6c", 0, 0, 0.3263], ["Zr", "3a", 0, 0, 0], ["Br", "18f", 0.014, 0.309, 0.0834]], "relaxed_in": "r²SCAN+rVV10", "before_relaxation": {"source": "a calculated one, made by putting other elements into a structure from the Materials Project or the Crystallography Open Database and relaxing it with the learned potential PET-OMat", "space_group": "R-3", "cell": {"a": 7.319, "c": 20.451}, "sites": [["Na", "6c", 0, 0, 0.3302], ["Zr", "3a", 0, 0, 0], ["Br", "18f", 0.0061, 0.2986, 0.0754]]}}, "notes_on_the_results": {"notes": ["Through its 6 Br, Na shares edges with 3 Na and 3 Zr. Through its 6 Br, Zr shares edges with 6 Na.", "The strongest bonds, judged by their lengths, form layers, and the shortest contact between those is Br–Br at 3.87 Å.", "Another structure of this formula, one built by analogy with a form of Li₂UBr₆, in space group P-31m, lies 4 meV per atom above the crystal, which counts as a tie, and its volume is about 2% larger.", "No moments survive from a start with parallel spins.", "The band gap is indirect, from Γ to the zone-boundary point k = (0.5, 0, 0.5). The least direct gap lies at Γ. Here k is in the reciprocal axes of the conventional cell."]}, "run_times": {"relaxation_and_ground_state": ["r²SCAN+rVV10 single point (9 atoms, 50 k-points, spin-polarised): 13 s on 4 vCPUs (Intel Xeon Platinum 8175M).", "r²SCAN+rVV10 relaxation, 2 runs (9 atoms): 13 s (50 k-points, 7 steps) and 16 s (162 k-points, 2 steps) on 4 vCPUs (Intel Xeon).", "r²SCAN+rVV10 single point with band energies, 2 runs (9 atoms, 50 k-points): 4 s (bands at 10 k-points) and 14 s (bands at 41 k-points) on 4 vCPUs.", "Together these used 4.0 vCPU-minutes."]}}